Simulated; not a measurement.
{"formula": "Ta2Pd3S8", "space_group": "Pbam", "property": "refractive index and optical absorption", "method": {"name": "r²SCAN by independent particles, moved to HSE06's gap, without excitons, local fields, phonons or spin–orbit coupling", "program": "dft", "known_error": "In our tests on 54 crystals with direct gaps over 1.2 eV, it missed the refractive index measured below the gap by 3% on average, while Abbe numbers were about a quarter too high, and absorption near the edge was often only half the measured."}, "notes": ["The onsets share the error of HSE06's gap. In our tests on nine compounds of Pd, Pt or Ir without moments, none an oxide, fluoride or chloride, HSE06 missed the measured gap by 0.3 eV on average, either way.", "Coordinates of k are in the reciprocal axes of the conventional cell."], "values": {"refractive_index_at_long_wavelengths": 3.26, "electronic_permittivity": 10.6, "refractive_index_at_589_nm": 3.95, "refractive_index_at_589_nm_by_polarisation": {"along a": 4.01, "along b": 3.83, "along c": 4.06}, "birefringence_at_long_wavelengths": 0.201, "birefringence_at_589_nm": 0.22, "abbe_number": null, "onset_of_direct_absorption_at_1_per_μm_eV": 1.64, "onset_above_band_gap_eV": 0.09, "onset_of_direct_absorption_at_10_per_μm_eV": 1.92, "direct_absorption_at_589_nm_per_μm": 28, "efficiency_of_an_ideal_solar_cell_0.5_μm_thick_by_direct_absorption_percent": 27.7}, "structure": {"cell": {"a": 10.639, "b": 14.773, "c": 3.452}, "sites": [["Pd", "2a", 0, 0, 0], ["Pd", "4g", 0.1391, 0.2758, 0], ["Ta", "4h", 0.1994, 0.8776, 0.5], ["S", "4g", 0.0341, 0.8441, 0], ["S", "4g", 0.2202, 0.9982, 0], ["S", "4h", 0.0724, 0.3737, 0.5], ["S", "4h", 0.2349, 0.7152, 0.5]], "relaxed_in": "r²SCAN", "starting_structure": "a guess, made by putting other elements into another crystal's structure, and relaxing or resizing it with learned potentials"}, "ground_state": {"method": "r²SCAN", "program": "dft", "energy_above_hull_meV_per_atom": 0, "magnetic_order": "none"}, "notes_on_the_results": {"notes": ["Every transition is moved up by 0.44 eV, which makes the least direct gap 1.64 eV, as in HSE06. The band gap in HSE06 is 1.55 eV, and without phonons nothing is absorbed between the two.", "The transition across r²SCAN's least direct gap, at a point near k = (0.09, 0, 0), is weak: its Kane energy 2|p|²/m is 0.61 eV, as a mean over polarisations (1.8 along a, 0.00 along b and 0.00 along c). The first transition at that point whose mean Kane energy is 1 eV or more lies 0.75 eV higher.", "Some polarisation reaches 1 per μm at 1.64 eV, and at 1.94 eV all of them do, a spread of 0.30 eV. By axis, it is first reached at 1.64 eV along a, 1.65 eV along b and 1.94 eV along c.", "Up to 9 eV, the mean ε₂, smoothed, has a peak of 12 at 2.9 eV.", "Light of 589 nm lies above the direct gap, so the index there is the real part of a complex one, which we haven't tested and which can change fast with the wavelength. The mean index doesn't rise from 656 nm to 486, where it is 4.46 and 3.41, so it has no Abbe number.", "Sunlight (AM1.5G) offers 27.4 mA/cm² above the band gap of 1.55 eV, of which a film 500 nm thick on a mirror, with no reflection at its front, absorbs 24.2 by direct transitions. With only the radiative loss of a perfect absorber with that gap, a film's efficiency would be 27.7%.", "The remaining notes are on the crystal's structure and ground state.", "At its size, the gap in r²SCAN is typically 20 to 40% too narrow, by our tests, and can be under half the real one."]}, "run_times": {"this_property": ["HSE06 single point with band energies (26 atoms, 32 k-points, bands at 8 k-points): 75 s on 32 vCPUs (AMD EPYC).", "r²SCAN single point with independent-particle optics, 2 runs (26 atoms, 32 k-points): 62 s (1 k-point for the optics, 87 empty bands) and 29 min (153 empty bands) on 4 vCPUs (AMD EPYC).", "Together these used 2.6 vCPU-hours."]}}